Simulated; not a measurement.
{"step": "SiH3Br* → SiH2Br* + H*", "face": "tetragonal MoSi₂(112)", "about": "Part of a network of reactions for the thermal atomic layer deposition of MoSi2 on itself. The slab was cut from the crystal at rev-vdW-DF2's lattice (a = 3.215, c = 7.867 Å), and is 8.3 Å thick, with its lowest 57% of atoms held and Si outermost. In rev-vdW-DF2 it had the lowest surface energy of 19 endings of 9 low-index faces that aren't polar, each in its smallest cell, at chemical potentials midway between those of the film's equilibria with its two neighbouring solids. In rev-vdW-DF2's tests of this slab with Cl, CO and an adatom, a finer k-mesh than the energies' moved an energy of adsorption by up to 0.02 eV (1.8%), a wider cell (where the site was the same) by 0.03 eV (2.3%), and more held layers by 0.09 eV (7.4%), where the percentages are of those energies' mean size. Its outer atoms shift off their symmetric places, in patterns that lie within 0.02 eV a cell of one another. The film is taken to be this form of the crystal, though it may grow in another, or be amorphous.", "method": "Plane-wave PAW DFT in our DFT code. rev-vdW-DF2 made the structures and vibrations, from starts that learned potentials proposed, and r²SCAN+rVV10, optB88-vdW and RPBE are single points on those structures. optB88-vdW is close kin to rev-vdW-DF2, so their agreement shows little, and RPBE has no dispersion, so it binds large fragments too weakly. A star marks what is adsorbed. Each fragment is alone in its cell on a clean face, where a film that grows is crowded and rough. Energies are electronic, with no zero-point energy unless they say so. The slab is Mo24Si60, with its lowest 48 atoms held, in a cell of 1.24 nm² by 25 Å, with a dipole correction. Its k-mesh is 2×2 shifted for structures and 3×3 for energies, which are extrapolated from a Gaussian smearing of 0.2 eV. Each energy had a search for lower electronic states. rev-vdW-DF2's also tested for a magnet, and the other methods have spin only where it found one. Wavenumbers are with the slab held still, so by the reduced mass the stretch of a bond to one of its atoms is too low, by up to about half where that atom is much the lighter. Reactants and products are each at their lowest found, and apart, from runs that aren't among those timed here. For a metal complex that any cycle doses, a whole silane, H2, O2, O3 and N2O, that is only among the forms in which it lands from the gas. Free molecules and solids were relaxed in rev-vdW-DF2 too, in cells and meshes of their own, and each method has one cutoff for them and the slab. Atoms count as bonded within 1.22 times the sum of their covalent radii plus 0.1 Å, and hollows of different stacking aren't told apart.", "search": "The learned potential PET-MAD began 18 scans and 40 guesses with the bonds half made, and refined the lowest, which it also tried at 24 other places. Another learned potential climbed from 32 copies of the lowest tops. DFT tried 4 of the lowest paths, and a lower one may exist. Moves between sites and conformers are taken to be faster than the step. One calculator jumped between all these structures, which is the likely cause of any warning on its trajectory's energy.", "known_errors": ["Against 15 barriers of small molecules on Ru, Rh, Ir and NiAl, derived from measurements (three are those of functionals that match molecular beams, one of them RPBE), the mean absolute error was 0.41 eV (46% of the mean size) in rev-vdW-DF2, 0.50 (55%) in r²SCAN+rVV10, 0.35 (39%) in optB88-vdW and 0.16 (18%) in RPBE. On average rev-vdW-DF2 put the 7 from the gas 0.56 eV (77%) too low, the 5 splittings on the surface 0.29 eV (31%) too low and the 3 recombinations 0.28 eV (22%) too high. In rev-vdW-DF2, 29 differences between them of over 0.2 eV (0.87 on average) were 58% off, and 86% had the right sign. So rev-vdW-DF2 missed our pass mark (0.2 eV and 25%, with differences under 50% off and 85% right in sign). RPBE met it. Trends between faces are barely tested. No measured case had a halogen, a precursor or a large ligand, or was on Mo or a silicide.", "A random 162 steps were searched again on PET-MAD alone, about three times as hard and from another seed. In rev-vdW-DF2 its top was over 0.1 eV lower (about 14% of a typical barrier) in 24, and that much higher in 11. Only 10 of the lower ones were converged saddles that lead to the products, and those were at most 0.5 eV lower.", "As a test of the program alone, VASP made r²SCAN+rVV10 single points on the same structures for 1099 steps of smaller fragments without spin. Its barriers differed from our DFT code's by a mean 0.004 eV (0.6% of their mean size), and by at most 0.03."], "outcome": "The top is a saddle that was converged on DFT's forces, with a negative curvature along its mode. DFT relaxations from its two sides gave the structures before and after it. Those could stop at 0.05 eV/Å, so either may be a shelf and no true minimum.", "top_above_the_reactants_eV": {"rev-vdW-DF2": 0.42, "r²SCAN+rVV10": 0.37, "optB88-vdW": 0.52, "RPBE": 0.51, "range": "0.15 eV, 33% of their mean size (0.15 eV without RPBE)"}, "top_above_the_free_molecule_eV": {"rev-vdW-DF2": 0.02, "r²SCAN+rVV10": -0.04, "optB88-vdW": 0.06, "RPBE": 0.64, "range": "0.68 eV, 358% of their mean size (0.10 eV without RPBE)", "signs": "differ"}, "reaction_energy_eV": {"rev-vdW-DF2": -1.09, "r²SCAN+rVV10": -1.24, "optB88-vdW": -1.09, "RPBE": -1.1, "range": "0.15 eV, 13% of their mean size (0.15 eV without RPBE)", "signs": "agree"}, "rates": {"about": "By transition-state theory, at kT/h over the highest in free energy of the top and the two sides, with no tunnelling, diffusion or count of equivalent paths. Where two fragments meet, a constant is per site, and is to be multiplied by both coverages. The adsorbate's atoms vibrate harmonically on a rigid slab, with imaginary modes and those under 50 cm⁻¹ raised to that, which understates the entropy of what is loosely bound.", "°C": [200, 300, 400], "forward": {"rev-vdW-DF2_zero_point_change_to_the_top_eV": -0.05, "rev-vdW-DF2_prefactor_over_the_top_at_300_°C_per_s": "2.4e+11", "log10_rate_constant_per_s": {"rev-vdW-DF2": [7.4, 8.1, 8.6], "r²SCAN+rVV10": [8.0, 8.6, 9.0], "optB88-vdW": [6.4, 7.3, 7.9], "RPBE": [6.5, 7.3, 7.9], "range": [1.6, 1.3, 1.1], "range_without_RPBE": [1.6, 1.3, 1.1]}}, "backward": {"rev-vdW-DF2_zero_point_change_to_the_top_eV": -0.03, "rev-vdW-DF2_prefactor_over_the_top_at_300_°C_per_s": "1.7e+12", "log10_rate_constant_per_s": {"rev-vdW-DF2": [-3.5, -0.8, 1.2], "r²SCAN+rVV10": [-4.6, -1.7, 0.4], "optB88-vdW": [-4.5, -1.6, 0.5], "RPBE": [-4.6, -1.7, 0.4], "range": [1.1, 0.9, 0.8], "range_without_RPBE": [1.1, 0.9, 0.8]}}, "from_the_gas": {"about": "Of an ideal gas that is trapped at every collision, and then either leaves or takes this step, on 15 sites a nm².", "collisions_per_site_and_s_at_10_Pa": [7700.0, 7000.0, 6400.0], "log10_chance_per_collision": {"rev-vdW-DF2": [-4.2, -4.1, -3.9], "r²SCAN+rVV10": [-3.5, -3.5, -3.4], "optB88-vdW": [-4.6, -4.4, -4.2], "RPBE": [-10.8, -9.5, -8.6], "range": [7.3, 6.0, 5.2], "range_without_RPBE": [1.1, 0.9, 0.8]}}}, "in_rev-vdW-DF2": {"apart": {"SiH3Br*": "no bond to the slab", "H*": "H to 1 Si", "SiH2Br*": "Si to 1 Si"}, "along_the_path": {"before": {"eV_against_the_top_on_the_structures_mesh": -0.44, "parting_Si1–H4_Å": 1.49, "bonded": "no bond to the slab"}, "top": {"eV_against_the_top_on_the_structures_mesh": 0.0, "parting_Si1–H4_Å": 1.74, "bonded": "Si to 1 Si; H to 1 Si"}, "after": {"eV_against_the_top_on_the_structures_mesh": -0.39, "parting_Si1–H4_Å": 2.93, "bonded": "Si to 1 Si; H to 1 Si; Br to 1 Si"}}, "at_the_top": {"bonds_to_the_slab_Å": {"Si1–Si(s)": [2.5], "H4–Si(s)": [1.64]}, "own_bonds_Å": {"Si1–H2": 1.49, "Si1–H3": 1.5, "Si1–H4": 1.74, "Si1–Br5": 2.25}, "bader_charge_e": -0.36, "bader_charges_e": {"Si1": 2.27, "H2": -0.63, "H3": -0.61, "H4": -0.73, "Br5": -0.66}, "work_function_eV": {"clean": 4.58, "with_it": 4.62}, "largest_move_of_a_slab_atom_Å": 0.08, "wavenumbers_cm-1": "66i 20 28 87 182 357 412 559 578 712 868 940 1452 2022 2159", "structure_Å": "Si1 0.00 0.00 2.05; H2 -0.07 1.19 2.95; H3 1.39 -0.16 1.52; H4 -1.67 0.20 1.63; Br5 -0.46 -1.86 3.24; Si(s) -1.39 0.40 0.02"}}, "notes": ["SiH3Br* is taken as it lands from the gas, with no full bond from its Si to the slab. A form with one may be much lower, and may be the one in which it lands on another face.", "In RPBE the reactant lies above the free molecule at this structure, so that method's rates here mean little."], "run_times": ["a search for a fragment's poses with the learned potential PET-MAD (89 atoms): 192 s on 16 vCPUs (AMD EPYC).", "a search for a step's saddles with the learned potential PET-MAD (89 atoms): 1,899 s on 16 vCPUs (AMD EPYC).", "rev-vdW-DF2 search for a saddle and its ends in our DFT code, with the learned potential PET-MAD choosing the steps, 2 runs (89 atoms): 648 to 1,439 s each on 16 vCPUs (AMD EPYC).", "rev-vdW-DF2 relaxation of a slab in our DFT code (84 atoms): 23 s on 16 vCPUs (AMD EPYC).", "rev-vdW-DF2 single point on a slab in our DFT code, with a search for lower electronic states, 3 runs (84 to 89 atoms): 16 to 227 s each on 16 vCPUs (AMD EPYC).", "r²SCAN+rVV10 single point on a slab in our DFT code, with a search for lower electronic states, 2 runs (84 to 89 atoms): 92 to 138 s each on 16 vCPUs (AMD EPYC).", "optB88-vdW single point on a slab in our DFT code, with a search for lower electronic states, 2 runs (84 to 89 atoms): 29 to 42 s each on 16 vCPUs (AMD EPYC).", "RPBE single point on a slab in our DFT code, with a search for lower electronic states, 2 runs (84 to 89 atoms): 31 to 41 s each on 16 vCPUs (AMD EPYC).", "searches for saddles and their ends with a learned potential, and not DFT (89 atoms): 19 s on one shared H100.", "rev-vdW-DF2 force constants of an adsorbate by finite differences in our DFT code (89 atoms): 408 s on 16 vCPUs (AMD EPYC)."]}